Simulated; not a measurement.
{"formula": "Mg6AgAl2", "space_group": "P-62m", "property": "electric field gradients and quadrupole couplings", "method": {"name": "r²SCAN", "program": "dft", "known_error": "In our tests on 74 crystals, 83 quadrupole couplings of various elements lay typically 10% from the measured ones, and within 25% four times in five, though small ones can be far off."}, "notes": ["The gradients are for atoms at rest. Vzz is the tensor's principal value of largest size. A coupling is the size of eQVzz/h, for the isotope's tabulated quadrupole moment Q (Stone, IAEA, INDC(NDS)-0833, 2021). A site's number counts its element's sites in the structure's order."], "caution": "Some of these results are doubtful; see the notes after them.", "values": {"sites": {"Mg1": {"Vzz_1e21_V_per_m2": 0.14, "asymmetry": 0.55, "isotope": "25Mg", "quadrupole_coupling_size_MHz": 0.659, "highest_NQR_line_MHz": 0.188}, "Mg2": {"Vzz_1e21_V_per_m2": -0.36, "asymmetry": 0.08, "isotope": "25Mg", "quadrupole_coupling_size_MHz": 1.72, "highest_NQR_line_MHz": 0.516}, "Ag": {"Vzz_1e21_V_per_m2": 2.73, "asymmetry": 0.0}, "Al": {"Vzz_1e21_V_per_m2": 2.28, "asymmetry": 0.0, "Vzz_axis": "along c (towards a neighbouring Al)", "isotope": "27Al", "quadrupole_coupling_size_MHz": 8.07, "highest_NQR_line_MHz": 2.42}}}, "structure": {"cell": {"a": 8.04, "c": 3.224}, "sites": [["Mg", "3f", 0.3737, 0, 0], ["Mg", "3g", 0.7168, 0, 0.5], ["Ag", "1a", 0, 0, 0], ["Al", "2d", "1/3", "2/3", 0.5]], "relaxed_in": "r²SCAN", "starting_structure": "a calculated one from the Alexandria database"}, "ground_state": {"method": "r²SCAN", "program": "dft", "energy_above_hull_meV_per_atom": 24, "magnetic_order": "none"}, "notes_on_the_results": {"notes": ["By Löwdin's projections, Al's p orbital along the axis of Vzz holds 0.87 electrons, and the two across it 1.25 each on average. These counts move charge from anions to cations, so they compare only between sites with like neighbours, and to about 0.03 electron. In our tests such counts followed large changes of a gradient, but not always those of about 10%.", "At Mg1, Mg2 and Ag, a coarser mesh of k-points may change the gradient by up to a quarter, or by 0.04 × 10²¹ V/m² where it is small."]}, "run_times": {"this_property": ["r²SCAN single point with electric field gradients (9 atoms, 2,500 k-points): 12 s on 16 vCPUs (AMD EPYC).", "r²SCAN single point with electric field gradients (9 atoms, 1,280 k-points): 25 s on 4 vCPUs (AMD EPYC).", "r²SCAN single point (9 atoms, 576 k-points): 21 s on 4 vCPUs (AMD EPYC).", "Together these used 6.3 vCPU-minutes."]}}